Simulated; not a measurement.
{"material": "I4₁/amd HfSiO₄(110) on P4₂/mnm RuO₂(100)", "what": "A dielectric film's permittivity, and the inverse capacitance of its ideal interface, calculated in r²SCAN+rVV10", "check_against_measurements": "The interface capacitance from this method failed its check against measurements, so it is only an ideal, abrupt interface's and shouldn't be taken for a real device's. On six measured capacitors it did worse than guessing, being about 60 m²/F too low for two of amorphous Al₂O₃, for which sapphire stood in, and from 7 too low to 9 too high for the others. The permittivities were far better than guessing, but also missed the bars that were set beforehand: the static one through a few crystals with soft modes, and the electronic one narrowly.", "cell": {"method": "Both lattices are from r²SCAN+rVV10 in VASP, and the electrode is strained to fit the film. This is the pair's smallest fit, whose faces needn't be those that would grow. The learned potential PET-MAD, with D3's dispersion, relaxed 32 placings and chose the endings and how the two lie. r²SCAN+rVV10 in our DFT code then relaxed the stack to 0.01 eV/Å, within any symmetry that it nearly had, and with the electrode's last 3 Å held where that potential left it. The DFT runs have no spin. It wasn't searched for unstable modes, and nothing tests whether the two would react.", "film": {"bulk_lattice_lengths_A": [6.557, 6.557, 5.963], "atoms": 60, "thickness_between_outer_atoms_A": 23.0, "plane_at_the_interface_before_relaxing": "2 O"}, "electrode": {"bulk_lattice_lengths_A": [4.469, 4.469, 3.11], "atoms": 36, "thickness_between_outer_atoms_A": 13.2, "plane_at_the_interface_before_relaxing": "2 O", "strain_in_the_plane": "+3.8% and −4.2%"}, "shortest_distance_across": "1.72 Å, from the electrode's O to the film's Si"}, "definitions": "The permittivity is along the film's normal. For a film of thickness t, 1/C per area is t/(ε ε₀) plus this one interface's inverse capacitance, and a capacitor's other interface adds its own. t counts from where the film would begin if all its atoms had the density of its middle, and each Å by which that plane is moved into the film adds 11.29/ε m²/F. A negative value only means that the film acts thinner than t. The added oxide thickness is the same quantity in Å of SiO₂. The electrode's imperfect screening is included. A small part of that, the Fermi level's rise within its bands, was worked out from its levels outside the program. Here t counts from 0.03 Å above the electrode's highest atom. Our DFT code's own output counts t from the input's dielectric_boundary, midway between the two sides, and lacks that small part, so it prints another value.", "with_relaxed_ions": {"method": "r²SCAN+rVV10, on 5×5 k-points with 0.15 eV of Gaussian smearing. A charged sheet over the film draws in 3×10¹² electrons per cm², and the values come from a straight line through the potential's change in the film. The ions relax in its field, at 0 K, with the film free along its normal and in shear but clamped in its plane. Constant forces cancel those that the first relaxation left.", "program": "Our DFT code (PAW, 500 eV)", "known_error": "The permittivity was a median of 4% from measurements at room temperature, on 39 crystals, but four of the five measured above 30 came out 18 to 110% too high. The inverse capacitance failed its check, and in trials on about 40 stacks a thicker film, a tighter relaxation or an electrode's finer k-mesh moved it by up to 0.8 m²/F, but for one that then fell into another structure.", "errors_from_the_lines_bend_and_any_leak_alone": {"permittivity": 0.03, "inverse_capacitance_m2_per_F": 0.03}, "static_permittivity": 11.4, "inverse_interface_capacitance_m2_per_F": -0.7, "added_oxide_thickness_A": -0.2}, "with_frozen_ions": {"method": "r²SCAN+rVV10, on 5×5 k-points with 0.15 eV of Gaussian smearing. A charged sheet over the film draws in 3×10¹² electrons per cm², and the values come from a straight line through the potential's change in the film. The ions are frozen.", "program": "Our DFT code (PAW, 500 eV)", "known_error": "The permittivity was 5% too high on average, against 36 measured crystals. This inverse capacitance wasn't compared with measurements. A k-mesh twice as fine moved it by up to 0.3 m²/F on ten electrodes. VASP repeated it within 0.5 on five of the six stacks that had a value in both codes.", "errors_from_the_lines_bend_and_any_leak_alone": {"permittivity": 0.003, "inverse_capacitance_m2_per_F": 0.03}, "electronic_permittivity": 3.67, "inverse_interface_capacitance_m2_per_F": -0.2, "added_oxide_thickness_A": -0.1}, "bulk_crystal": {"method": "The dielectric response of the film's bulk crystal in r²SCAN+rVV10, along the film's normal, at 0 K and in a fixed cell", "program": "our DFT code", "known_error": "Against measurements, the electronic value was 5% too high on average (41 crystals). The static one was a median of 5% off (43), but up to 60% too high where a mode is soft, and over three times too high in rutile.", "pressure_at_this_lattice_GPa": 0.7, "static_permittivity": 11.4, "electronic_permittivity": 3.66}, "structure": {"about": "As relaxed above. The first 60 atoms are the film's.", "cell_in_the_plane_A": [[5.512, 0.0], [-2.288, 5.015]], "symbols": "O O Hf Si O O O O Hf Si O O O O Hf Si O O O O Hf Si O O O O Hf Si O O O O Hf Si O O O O Hf Si O O O O Hf Si O O O O Hf Si O O O O Hf Si O O O Ru O O Ru O O Ru O O Ru O O Ru O O Ru O O Ru O O Ru O O Ru O O Ru O O Ru O O Ru O", "positions_A": "0.88 3.55 42.27; 3.55 1.39 42.27; 4.97 2.47 41.24; 1.07 4.98 41.49; -0.27 4.67 40.54; 4.70 0.27 40.54; 3.54 2.90 39.85; 0.89 2.04 39.85; 0.60 -0.04 39.03; 2.21 2.47 39.00; 2.08 3.83 38.15; 2.35 1.11 38.15; 5.11 1.10 37.56; -0.68 3.84 37.56; 3.36 -0.04 36.69; 4.97 2.47 36.69; 3.67 2.03 35.83; 0.76 2.91 35.83; 1.90 0.40 35.23; 2.53 4.54 35.23; 2.22 2.47 34.37; 6.11 -0.04 34.37; 0.46 1.33 33.51; 3.97 3.61 33.51; 1.21 3.61 32.90; 3.22 1.33 32.90; 4.97 2.47 32.04; 3.36 -0.04 32.05; -0.23 4.54 31.19; 4.66 0.40 31.19; 3.52 2.91 30.58; 0.91 2.03 30.58; 6.12 -0.04 29.72; 2.22 2.47 29.72; 2.08 3.84 28.86; 2.36 1.11 28.86; 5.11 1.11 28.26; -0.68 3.84 28.26; 3.36 -0.03 27.40; 4.97 2.47 27.40; 3.68 2.03 26.53; 0.77 2.91 26.55; 1.91 0.40 25.93; 2.54 4.53 25.94; 2.21 2.48 25.08; 6.12 -0.03 25.07; 0.45 1.34 24.22; 3.97 3.63 24.18; 1.20 3.64 23.65; 3.20 1.34 23.62; 4.99 2.47 22.72; 1.06 4.99 22.79; -0.16 4.48 21.85; 4.64 0.45 21.93; 3.50 2.92 21.25; 1.18 1.91 21.44; 0.57 -0.08 20.57; 2.20 2.43 20.21; 2.11 3.97 19.56; 0.74 1.53 19.23; 0.80 1.33 6.00; -1.89 4.83 7.04; 2.04 0.53 7.92; 4.76 0.56 8.31; -0.69 2.28 9.26; -0.63 4.02 10.18; 0.51 1.51 10.57; -1.84 4.80 11.50; 2.00 0.55 12.41; 4.75 0.56 12.80; -0.69 2.29 13.72; -0.63 4.01 14.65; 0.52 1.50 15.02; -1.84 4.78 15.95; 1.99 0.58 16.86; 4.76 0.53 17.24; -0.68 2.28 18.14; -0.58 3.98 19.07; 2.41 3.83 6.00; 2.01 2.32 7.04; 3.65 3.04 7.92; 0.86 3.06 8.31; 0.93 4.79 9.27; 3.27 1.51 10.18; 2.12 4.02 10.57; 2.06 2.28 11.49; 3.62 3.06 12.41; 0.87 3.05 12.79; 0.91 4.79 13.71; 3.28 1.51 14.64; 2.13 4.02 15.00; 2.06 2.30 15.94; 3.61 3.04 16.91; 0.82 3.12 17.20; 0.89 4.82 18.12; 3.26 1.49 19.24"}, "run_times": ["structure search with the learned potential PET-MAD and D3 (96 atoms): 187 s on 16 vCPUs (Intel Xeon).", "r²SCAN+rVV10 relaxation of the stack in our DFT code (96 atoms): 574 s on 16 vCPUs (AMD EPYC).", "r²SCAN+rVV10 gating of the stack with frozen ions in our DFT code (96 atoms): 488 s on 16 vCPUs (AMD EPYC).", "r²SCAN+rVV10 gating of the stack with relaxed ions in our DFT code (96 atoms): 1,078 s on 32 vCPUs (AMD EPYC).", "r²SCAN+rVV10 dielectric response of the bulk crystal in our DFT code (12 atoms): 65 s on 16 vCPUs (AMD EPYC)."]}